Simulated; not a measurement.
{"formula": "Sr3NF3", "space_group": "Pm-3m", "property": "surface energy and band edges", "of": {"face": "(2 1 0)", "terminations": ["SrF2, with Sr2NF at 1.15 Å beneath it as cut", "Sr2NF, with SrF2 at 1.15 Å beneath it as cut"]}, "method": {"name": "r²SCAN on a slab, with HSE06 for the band edges that are marked so", "program": "dft", "known_error": "In our tests on ten faces, ionisation energies were on average 0.4 eV off in HSE06 and 0.8 in r²SCAN, and up to 1.1 and 1.7 too low (MgO), and seven faces' affinities 0.3 and 0.4 eV off on average, and up to 0.9 and 1.2; the surface energy is untested."}, "notes": ["The band edges are the crystal's own, and leave out the face's states in the gap, which either side may hold.", "The cut breaks 10.1 Sr–F (2.57 Å) and 5.1 Sr–N (2.57 Å) bonds per nm², for the two new faces together.", "The slab's two sides differ, so its energy and stress are their means, and any pair of numbers is in the order of the terminations.", "The slab is bare and stoichiometric. A learned potential (PET-OMat) chose its cut and starting positions, from which r²SCAN relaxed it, with its middle held. A reconstruction may have been missed.", "The remaining notes are on the crystal's structure and ground state.", "The gap in r²SCAN is typically 20 to 30% too narrow, by our tests."], "caution": "Some of these results are doubtful; see the notes after them.", "values": {"mean_surface_energy_J_per_m2": 0.7, "ionisation_energy_eV": [2.4, 2.32], "electron_affinity_eV": [0.88, 0.81], "ionisation_energy_hse06_eV": [2.8, 2.68], "electron_affinity_hse06_eV": [0.54, 0.42], "filled_surface_states_above_valence_top_eV": 0.15, "empty_surface_states_below_conduction_bottom_eV": 0.56, "mean_tensile_surface_stress_averaged_over_directions_N_per_m": 0.5, "outer_atoms_move_out_from_slab_middle_A": [{"Sr": -0.09, "F": {"least": -0.24, "greatest": 0.18}}, {"Sr": {"least": -0.12, "greatest": 0.07}, "N": -0.18, "F": -0.04}]}, "structure": {"cell": {"a": 5.144}, "sites": [["Sr", "3c", 0, 0.5, 0.5], ["N", "1b", 0.5, 0.5, 0.5], ["F", "3d", 0.5, 0, 0]], "relaxed_in": "r²SCAN", "starting_structure": "a guess, made by putting other elements into another crystal's structure, and relaxing or resizing it with learned potentials", "slab": {"atoms": 56, "thickness_A": 18.4, "surface_cell": {"a": 5.14, "b": 11.5, "gamma": 90.0}}}, "ground_state": {"method": "r²SCAN", "program": "dft", "energy_above_hull_meV_per_atom": 86, "magnetic_order": "none"}, "notes_on_the_results": {"notes": ["The lowest of the face's empty states lies only 1.37 eV under the lower of the two vacuum levels. If it's on that side, it may reach well outside the face.", "Another cut of this face gives 0.67 J/m², as the mean of its two sides.", "Another cut of this face gives 0.78 J/m²."]}, "run_times": {"this_property": ["The learned potential PET-OMat, first guess at the structure, which DFT may not use (7 atoms): 11 s on 4 vCPUs (AMD EPYC).", "The learned potential PET-OMat, screening and relaxations of candidate slabs, 3 runs (at most 128 atoms): from 53 s (1 face) to 3.4 min (7 faces) on 16 vCPUs (AMD EPYC), summing to 5.3 min.", "r²SCAN single point, 14 runs: from 5 s (7 atoms, 80 k-points) to 78 s (35 atoms, 8 k-points, cell with vacuum) on 4 vCPUs (Intel Xeon), summing to 7.3 min.", "r²SCAN single point, 12 runs (cell with vacuum): from 28 s (35 atoms, 8 k-points) to 3.3 min (56 atoms, 55 k-points) on 16 vCPUs, summing to 14 min.", "r²SCAN relaxation in a fixed cell, 10 runs (cell with vacuum): from 12 s (28 atoms, 16 k-points, 5 steps) to 5.0 min (112 atoms, 6 k-points, 5 steps) on 16 vCPUs, summing to 13 min.", "r²SCAN single point with band energies, 5 runs (cell with vacuum): from 29 s (28 atoms, 36 k-points, bands at 17 k-points) to 5.7 min (112 atoms, 9 k-points, bands at 12 k-points) on 16 vCPUs (Intel Xeon), summing to 13 min.", "r²SCAN single point with band energies, 2 runs (7 atoms, bands at 1 k-point): 4 s (5×5×5 k-mesh) and 5 s (54 k-points) on 4 vCPUs (Intel Xeon).", "HSE06 single point, 6 runs: from 9 s (7 atoms, 5×5×5 k-mesh) to 8.0 min (70 atoms, 4 k-points, cell with vacuum) on 16 vCPUs, summing to 16 min.", "Together these used 17 vCPU-hours.", "These runs were for 5 cuts of its faces together."]}}